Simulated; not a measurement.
{"formula": "Li2EuGe", "space_group": "Pmmn", "property": "band gap", "method": {"name": "HSE06, without phonons or spin–orbit coupling", "program": "dft", "known_error": "In our tests HSE06 closed several narrow gaps, of up to 0.3 eV, and an optical one of 0.75 eV. A zero can also be false where the real crystal has a lower symmetry."}, "notes": ["The remaining notes are on the crystal's structure and ground state.", "r²SCAN puts Eu's filled 4f levels too high, which narrows the gap of a compound of divalent Eu or closes it, and its volume can be 5% too small.", "r²SCAN can choose the wrong magnetic order in a metal."], "structure": {"origin_choice": 2, "cell": {"a": 4.612, "b": 5.931, "c": 6.445}, "sites": [["Li", "4e", 0.25, 0.0267, 0.0978], ["Eu", "2a", 0.25, 0.25, 0.5728], ["Ge", "2b", 0.25, 0.75, 0.7676]], "relaxed_in": "r²SCAN", "starting_structure": "a calculated one from the Alexandria database"}, "values": {"band_gap_eV": 0.0}, "ground_state": {"method": "r²SCAN", "program": "dft", "energy_above_hull_meV_per_atom": 0, "band_gap_eV": 0.0, "magnetic_order": "ferromagnetic"}, "notes_on_the_results": {"notes": ["Neither spin has a gap at the Fermi level in HSE06."]}, "run_times": {"this_property": ["HSE06 single point with band energies, 2 runs (8 atoms, 108 k-points, bands at 11 k-points, spin-polarised): 79 to 84 s each on 16 vCPUs (Intel Xeon).", "PBEsol+U single point, 2 runs (8 atoms, 16 k-points, spin-polarised): 7 to 9 s each on 4 vCPUs (Intel Xeon).", "PBEsol+U search for the lowest filling of the orbitals (8 atoms, 16 k-points, spin-polarised, light settings): 6 s on 4 vCPUs (Intel Xeon).", "Together these used 45 vCPU-minutes."]}}